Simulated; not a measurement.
{"formula": "Y2MgIr4Ge3", "space_group": "P-4m2", "property": "plasma frequency and Fermi velocity", "method": {"name": "r²SCAN", "program": "The DFT code and BoltzTraP2 26.3.1", "known_error": "In our tests on 28 metals, its plasma frequencies missed the measured ones by 13% in the median and were mostly too high, most of all in the magnets Fe and FeSn, at 1.7 and 2.6 times the measured."}, "notes": ["BoltzTraP2 interpolated the bands from 276 irreducible k-points. The sums over the Fermi surface are at 300 K, without spin–orbit coupling. The plasma frequency is Drude's, unscreened. All electrons are taken to have one mean free path λ, which isn't calculated. Correlations that make electrons heavier are left out."], "structure": {"cell": {"a": 4.093, "c": 10.723}, "sites": [["Y", "2g", 0, 0.5, 0.2588], ["Mg", "1a", 0, 0, 0], ["Ir", "1c", 0.5, 0.5, 0.5], ["Ir", "1d", 0, 0, 0.5], ["Ir", "2g", 0, 0.5, 0.8532], ["Ge", "1b", 0.5, 0.5, 0], ["Ge", "2g", 0, 0.5, 0.6277]], "relaxed_in": "r²SCAN", "starting_structure": "a calculated one from the Alexandria database"}, "values": {"plasma_frequency_eV": 3.95, "rms_fermi_velocity_1e5_m_per_s": 4.74, "resistivity_times_mean_free_path_1e-16_ohm_m2": 15.7, "lowest_plasma_frequency_eV": 3.49, "highest_plasma_frequency_eV": 4.17, "resistivity_times_mean_free_path_along_best_axis_1e-16_ohm_m2": 14.2, "resistivity_times_mean_free_path_along_worst_axis_1e-16_ohm_m2": 20.2}, "ground_state": {"method": "r²SCAN", "program": "dft", "energy_above_hull_meV_per_atom": 52, "magnetic_order": "none"}, "notes_on_the_results": {"notes": ["The plasma frequency is 4.17 eV in the ab plane and 3.49 along c, with a root mean square of 3.95. On their own k-mesh, these sums have 0.48 states per eV and atom at the Fermi level.", "The resistivity times λ is 14.2 × 10⁻¹⁶ Ω m² in the ab plane and 20.2 along c, with a harmonic mean of 15.7."]}, "run_times": {"this_property": ["r²SCAN single point with band energies (10 atoms, 256 k-points, bands at 50 k-points): 23 s on 4 vCPUs (Intel Xeon).", "r²SCAN single point with band energies, 4 runs (10 atoms, 256 k-points): from 12 s (bands at 126 k-points) to 25 s (bands at 320 k-points) on 16 vCPUs (AMD EPYC), summing to 68 s.", "BoltzTraP2, band interpolation and Boltzmann transport, 3 runs (10 atoms, 7 bands): from 5 s (50 irreducible k-points) to 5 s (276 irreducible k-points) on 4 vCPUs (AMD EPYC), summing to 15 s.", "Together these used 21 vCPU-minutes."]}}